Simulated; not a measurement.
{"formula": "CuAl2CrTi2S8", "space_group": "Cm", "property": "lattice thermal conductivity", "of": {"temperature_K": 600}, "method": {"name": "the phonons' Boltzmann equation with three-phonon, four-phonon and isotope scattering but none by electrons or spins, and wave-like tunnelling between branches, on forces from r²SCAN", "program": "The DFT code, phono3py 4.13 and FourPhonon 1.3, with our own scripts for the force constants", "known_error": "In our test of r²SCAN near 300 K on 44 crystals that are bonded in three dimensions, it lay typically 13% above single crystals' measured values and 50% above polycrystals', and one in ten was off by a factor of 2. None of those was a metal or a magnet, or held hydrogen."}, "notes": ["The crystal is taken as perfectly ordered, and any mixing of its elements on one kind of site, as in a solid solution, would usually lower the conductivity, and greatly if their masses differ widely.", "The conductivity is a mean over directions, for the perfect lattice as it is at 0 K, whether or not that survives to this temperature.", "The force constants were fitted to the forces in 70 randomly displaced supercells, without the long-range forces of Born charges, which need a gap.", "In r²SCAN the crystal has no gap, or one of under 0.1 eV. Heat that electrons carry, which is most of a good metal's, is left out, and so is their scattering of phonons. In our test, InAs, InSb and black phosphorus, whose calculated gaps are under 0.1 eV, came within 13% of their measured conductivities. Cu, TiC and θ-TaN came within 15% of the lattice's part in published calculations that have that scattering, but W was 4 times as high. Al was about 2 to 3.5 times as high as published even without it. TiN, HfN, TaC and NbC, which were checked for their high values, were 4 to 9 times as high as published lattice parts.", "The strongest bonds set the cubic forces' share, which says little of a loosely held atom.", "The carriers' medians are weighted by the heat that each mode carries, and that of the free path needn't be the product of the other two. These medians follow whichever modes still carry the heat, so more scattering can raise them.", "Branches are counted from the lowest at each wavevector.", "The phonons' mesh has 630 wavevectors, and a listed mode's share of the heat is that of all its equivalent wavevectors together. The modes nearest Γ also stand for the longer waves that the mesh misses, so their shares, and those of the lowest frequencies, depend on the mesh.", "Tunnelling between branches is in the conductivity, and is left out of the shares of the heat and of the medians.", "An element's sites are numbered in the order in which the structure lists them.", "The heat capacity and the diffusivity too are the vibrations' alone.", "The supercells' electrons are smeared by 0.2 eV, which weakens any anomaly that comes from the Fermi surface.", "Wavevectors q are in the reciprocal axes of the conventional cell.", "The remaining notes are on the crystal's structure and ground state.", "r²SCAN can give a metal moments that are too large, or that the real one lacks, and can choose the wrong order."], "caution": "Some of these results are doubtful; see the notes after them.", "structure": {"cell": {"a": 12.232, "b": 6.979, "c": 7.165, "beta": 124.82}, "sites": [["Cu", "2a", 0, 0, 0], ["Al", "2a", 0.2568, 0, 0.7612], ["Al", "2a", 0.6233, 0, 0.8801], ["Cr", "2a", 0.6273, 0, 0.3699], ["Ti", "4b", 0.3657, 0.2808, 0.3686], ["S", "2a", 0.3811, 0, 0.6169], ["S", "2a", 0.3822, 0, 0.1485], ["S", "2a", 0.8608, 0, 0.1102], ["S", "2a", 0.8636, 0, 0.6192], ["S", "4b", 0.1174, 0.2619, 0.6189], ["S", "4b", 0.1265, 0.2668, 0.1263]], "relaxed_in": "r²SCAN", "starting_structure": "a calculated one from the Materials Project"}, "values": {"conductivity_W_per_m_K": 3.8, "conductivity_by_axis_W_per_m_K": {"a": 3.9, "b": 3.9, "c": 3.8}, "isotopically_pure_conductivity_W_per_m_K": 3.9, "conductivity_in_100_nm_grains_W_per_m_K": 2.4, "conductivity_by_axis_within_one_100_nm_grain_W_per_m_K": {"a": 2.3, "b": 2.4, "c": 2.4}, "frequency_below_which_heat_is_carried_in_100_nm_grains_cm-1": {"50%": 63, "90%": 144}, "percent_of_heat_by_the_lowest_three_branches_in_100_nm_grains": 86, "lattice_thermal_diffusivity_mm2_per_s": 1.7, "isochoric_heat_capacity_MJ_per_m3_K": 2.23, "heat_carriers": {"median_free_path_nm": 62, "median_speed_km_per_s": 3.5, "median_lifetime_ps": 15, "percent_of_heat_capacity_that_carries_half_the_heat": 0.33}, "frequency_below_which_heat_is_carried_cm-1": {"50%": 52, "90%": 98}, "percent_of_heat_by_frequency_cm-1": {"0 to 40": 33, "40 to 60": 31, "60 to 80": 18, "80 to 100": 9, "100 to 120": 2, "120 to 140": 1, "140 to 160": 2, "over 160": 5}, "percent_of_heat_by_branch": {"1": 27, "2": 40, "3": 25, "4": 0, "5": 0, "6": 0, "7 to 42": 7}, "modes_that_carry_the_most_heat": [{"branch": 3, "at": "q = (0, 1/9, 0)", "equivalent_wavevectors": 2, "frequency_cm-1": 36, "speed_km_per_s": 6.6, "lifetime_ps": 35, "percent_of_heat": 3.3}, {"branch": 2, "at": "q = (0, 1/9, 0)", "equivalent_wavevectors": 2, "frequency_cm-1": 21, "speed_km_per_s": 3.9, "lifetime_ps": 99, "percent_of_heat": 3.2}, {"branch": 2, "at": "q = (1/5, 0, 0)", "equivalent_wavevectors": 2, "frequency_cm-1": 26, "speed_km_per_s": 3.8, "lifetime_ps": 76, "percent_of_heat": 3.1}, {"branch": 3, "at": "q = (1/5, 0, −1/7)", "equivalent_wavevectors": 2, "frequency_cm-1": 47, "speed_km_per_s": 6.6, "lifetime_ps": 22, "percent_of_heat": 2.9}, {"branch": 2, "at": "q = (1/5, 1/9, −1/7)", "equivalent_wavevectors": 4, "frequency_cm-1": 34, "speed_km_per_s": 3.7, "lifetime_ps": 45, "percent_of_heat": 2.9}, {"branch": 3, "at": "q = (1/5, 1/9, 0)", "equivalent_wavevectors": 4, "frequency_cm-1": 57, "speed_km_per_s": 6.5, "lifetime_ps": 14, "percent_of_heat": 2.8}, {"branch": 1, "at": "q = (1/5, 0, 0)", "equivalent_wavevectors": 2, "frequency_cm-1": 25, "speed_km_per_s": 3.7, "lifetime_ps": 67, "percent_of_heat": 2.6}, {"branch": 1, "at": "q = (1/5, 1/9, −1/7)", "equivalent_wavevectors": 4, "frequency_cm-1": 33, "speed_km_per_s": 3.8, "lifetime_ps": 38, "percent_of_heat": 2.6}], "heat_capacity_weighted_anharmonic_linewidth_percent_of_frequency": 2.8, "cubic_forces_at_classical_thermal_displacements_percent_of_harmonic": 26, "four_phonon_percent_of_heat_carrying_phonons_scattering": 9, "tunnelling_percent_of_conductivity": 8}, "ground_state": {"method": "r²SCAN", "program": "dft", "energy_above_hull_meV_per_atom": 28, "magnetic_order": "antiferromagnetic"}, "notes_on_the_results": {"notes": ["The forces are those of the antiferromagnetic state that was calculated, at 0 K. Its spins then have less symmetry than the crystal, so the fit averages the force constants over their domains, and misses the harmonic forces by 1.5%. Heat that the spins carry is left out, and so is their scattering of phonons. That scattering would lower the lattice's part, above all where the spins are disordered.", "The conductivity would be 9% higher without four-phonon scattering, and unchanged in the relaxation-time approximation.", "Our own correction for the longest sound waves, which phono3py's mesh samples poorly, gives 17% of the conductivity.", "The grains' walls are taken to scatter every phonon. The conductivity in grains includes 0.30 W/(m K) of tunnelling, which was calculated again with the walls' scattering added to the modes' widths. The values by axis within one grain include tunnelling.", "Tunnelling isn't calculated again for the mean values without four-phonon scattering and with one isotope of each element, but is held at 0.30 W/(m K).", "By the fitted force constants, the lowest optical mode at Γ is 117 cm⁻¹, moving the atoms mostly along b, with 59% of its kinetic energy on Cu, 21% on S and 19% on Ti; and the lowest mode of the waves that double the cell, at q = (0, 0, 1/2), is 72 cm⁻¹, moving the atoms mostly along b, with 40% of its kinetic energy on S (12% on S6), 25% on Ti, 22% on Cu and 10% on Cr. A mode can be low because its atoms are heavy, so these shares needn't show which atom is held most loosely.", "A separate calculation of its harmonic spectrum, by frozen waves, found no imaginary mode at its own wavevectors.", "The remaining notes are on the crystal's structure and ground state.", "The ground state's bands, in r²SCAN, touch or overlap only slightly, and that functional can close a real gap."]}, "run_times": {"this_property": ["Drawing of randomly displaced supercells: 4 s on 4 vCPUs (AMD EPYC).", "r²SCAN single point, 74 runs (spin-polarised): from 55 s (84 atoms, 16 k-points) to 12 min (140 atoms, 16 k-points) on 16 vCPUs, summing to 4.7 h.", "phono3py and FourPhonon, phonon Boltzmann transport with three-phonon scattering and randomly sampled four-phonon processes, after a fit of force constants to given forces (14 atoms, 630 three-phonon q-points): 15 min on 16 vCPUs (AMD EPYC).", "Together these used 79 vCPU-hours."]}}